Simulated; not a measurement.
{"formula": "LiEu2Ge3", "space_group": "Pnnm", "property": "altermagnetism and spin splitting", "method": {"name": "r²SCAN", "program": "dft", "known_error": "Its classing of a given order agreed with a second analysis for all 137 antiferromagnets in our tests, so it is as sure as the calculated order and structure."}, "notes": ["These values belong to the calculated collinear order, which may well not be the real one, and another order would have others.", "The remaining notes are on the crystal's structure and ground state.", "r²SCAN puts Eu's filled 4f levels too high, which narrows the gap of a compound of divalent Eu or closes it, and its volume can be 5% too small.", "r²SCAN can choose the wrong magnetic order in a metal."], "caution": "The crystal's structure or ground state is in some doubt; see the notes after the results.", "values": {"is_altermagnet": false, "largest_spin_moment_within_a_sphere_μB": 6.83, "best_other_order_less_best_altermagnet_meV_per_magnetic_atom": -7.5}, "structure": {"cell": {"a": 10.889, "b": 11.54, "c": 4.478}, "sites": [["Li", "4g", 0.1396, 0.2168, 0], ["Eu", "4g", 0.1779, 0.9302, 0], ["Eu", "4g", 0.4487, 0.1487, 0], ["Ge", "4g", 0.1109, 0.4566, 0], ["Ge", "4g", 0.2454, 0.6407, 0], ["Ge", "4g", 0.4713, 0.6028, 0]], "relaxed_in": "r²SCAN", "starting_structure": "a measured one from the Crystallography Open Database"}, "ground_state": {"method": "r²SCAN", "program": "dft", "energy_above_hull_meV_per_atom": 4, "magnetic_order": "antiferromagnetic", "kind_of_order_is_decided_in_this_method": false}, "notes_on_the_results": {"notes": ["In the calculated order, spins are opposed in all of the Eu2–Eu2 pairs at 3.61 Å and in all of the Eu1–Eu2 pairs at 3.88 Å. An element's sites are numbered as they come in the structure. The real crystal's pattern can be another.", "It isn't an altermagnet, since an inversion takes one spin's atoms to the other's, which makes the two spins' bands the same at every k-point. Of the orders that were searched, the best altermagnet lies 7.5 meV per Eu higher. That compares the best order of each sort on the structure and k-points of the search's rougher runs, and so leaves out what each gains by relaxing.", "The remaining notes are on the crystal's structure and ground state.", "The magnetic order is undecided, since the lowest states are too close to rank with confidence."]}}